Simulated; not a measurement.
{"film": "amorphous In–Ga–Zn oxide (In:Ga:Zn = 2:1:1)", "defect": "an oxygen vacancy", "method": "Plane-wave PAW DFT in VASP 6.6.1, with the potentials In_d, Ga_d_GW, Zn, O and H, at 450 eV, in a periodic amorphous cell of about 72 metal atoms, made self-consistent at the one k-point (¼, ¼, ¼). Each run begins with a rough one in PBEsol, which in a charged cell gives a BRMIX warning, as it starts from neutral atoms. Every run is a single point at a structure that r²SCAN relaxed in our DFT code, in a cell that a learned potential had quenched. A defect's structure is a minimum from a search about one site. It needn't be the lowest there, nor its charge the stable one. The cell has one defect for about 100 O, and a uniform background cancels any charge. Its O are matched to the perfect film's by the least movement, which also names any vacant site, and a distance from the defect is from the nearest of that site and its H. The O K edge is the absorption of X-rays by one O's 1s electron, in the dipole approximation, as the mean of three polarisations. The cell is made self-consistent, without spin, with a whole 1s electron or half of one taken from that O and from the cell, in the meta-GGA r²SCAN or LAK. With that density held, the empty levels are found at four special k-points. A line's energy is its level, plus the cost in total energy of the whole hole in the same functional, plus one constant for each method, which puts crystalline ZnO's highest peak at 537.6 eV, the median of seven published spectra, which span 1.1 eV. Lines are Gaussians, 1 eV wide at half height, and there are no vibrations or excitations of a second electron. Everything is for 528 to 548 eV. The edge is where the cross-section first reaches 0.25 Mb, the mean energy is weighted by it, and a peak is a maximum that stands out by 3% of the highest. An initial-state shift is the depth of r²SCAN's 1s level with no hole, less the mean in the perfect cell. For that, the levels of the half of the atoms that lie furthest from the defect are aligned with the perfect cell's. The O is the hydroxyl's, or at a vacancy the one within 4 Å whose level the vacancy changes most, up or down. It's compared with the O at the same site of the perfect film. A film's spectrum would be the mean over all its O. In, Ga and Zn count as bonded to O within 2.65, 2.35 and 2.5 Å, and to H within 2.45, 2.2 and 2.25, and H to O within 1.3.", "film's_making": "The film is modelled by 8 cubic, periodic and stoichiometric cells of 171 atoms, with no surface and no hydrogen of their own. A learned potential cooled each from a melt, at 10 K/ps from 1,900 to 700 K, at no pressure. r²SCAN relaxed the cells to zero pressure, though a cube keeps a shear stress of about 1 GPa, and aged them: it put a vacancy (neutral, and +2) or a proton at each O, or a hydride beside each metal atom, relaxed, undid that and relaxed again, and kept any form that was over 0.04 eV lower with no O–O or metal–metal bond. A wider search can still find lower ones. A sputtered or ALD film isn't made so, and its structure may differ.", "known_errors": "At three sites in r²SCAN with a whole hole, a 3×3×3 mesh in place of the four k-points changed the cross-section by 1% on average, and moved the edge and peaks by at most 0.1 eV, though a faint peak can come or go. No larger cell was tried, and no second code has repeated a spectrum.", "lab_check": "Six measured peaks of crystalline β-Ga₂O₃, In₂O₃ and Mg(OH)₂ were compared with our nearest ones. On the scale that we had fixed beforehand, from the highest peaks of ZnO and MgO, r²SCAN's with a whole hole were 1.0 eV off on average, or 30% of the peaks' spacing, which misses our bar of 15%. That matched different peaks of MgO, so after seeing the spectra we set the scale here on ZnO alone. On it the miss is 0.5 eV (15%) with a whole hole in either functional, which is no fresh test. Half a hole does as well on the oxides, but gives no separate first peak in the hydroxide. The heights weren't checked, and we found no measured spectrum of a film like these or of a defect.", "series": "O K edges: oxygen vacancies in amorphous In–Ga–Zn oxide (In:Ga:Zn = 2:1:1)", "cell": {"name": "cell 3, site 80", "atoms_with_no_defect": "In36 Ga18 Zn18 O99", "side_Å": 13.0, "film's_density_g/cm³": 6.1}, "charge": "0", "metals_about_the_vacant_site_in_the_perfect_film": "In2Ga", "atoms_within_4_Å_of_the_defect_or_described_below,_by_their_numbers_in_this_cell,_xyz_in_Å": "the vacant site: 0.00 0.00 0.00; In 24: 0.05 0.19 1.61; In 35: -0.86 -0.91 -1.23; O 94: 0.09 1.25 -2.31; In 6: 1.27 2.24 -0.78; O 90: 2.57 0.60 -0.66; Ga 52: 2.41 -1.17 -0.94; O 99: 0.87 2.43 1.33; O 133: 1.17 -1.50 -2.24; O 105: -0.74 -1.80 2.32; O 123: -0.64 -3.06 0.00; O 77: -2.52 0.51 -1.97; O 100: 1.88 -0.19 2.74; O 113: 2.38 -2.30 0.45; Ga 48: -1.57 2.04 -2.21; O 103: -1.08 3.21 -0.82; O 157: -1.00 1.24 3.11; In 22: 0.80 -3.16 1.65; O 158: -1.38 -2.27 -2.73; O 166: -3.22 1.65 1.31", "O": "atom 94", "is": "the most changed O within 4 Å", "neighbours_(and_how_many_O_each_metal_has)": "Ga at 1.84 Å (4 O), Zn at 1.92 Å (4 O), In at 2.17 Å (6 O), In at 2.59 Å (5 O)", "from_the_defect_Å": 2.63, "in_the_perfect_film": "Ga at 1.80 Å (4 O), Zn at 1.88 Å (4 O), In at 2.17 Å (6 O)", "moved_from_there_Å": 0.21, "initial-state_shift_in_r²SCAN_eV": 0.39, "of_which_the_change_from_the_perfect_film_eV": 0.61, "absorption_in_the_perfect_film": {"cross-section_in_Mb_at_every_0.5_eV_from_528_eV": {"r²SCAN, whole hole": "0.00 0.00 0.00 0.00 0.00 0.02 0.07 0.15 0.30 0.51 0.76 0.81 0.68 0.61 0.70 0.87 0.85 0.75 0.80 0.85 0.77 0.73 0.70 0.60 0.54 0.51 0.51 0.53 0.50 0.47 0.47 0.47 0.44 0.42 0.41 0.42 0.39 0.35 0.33 0.33 0.36", "r²SCAN, half a hole": "0.00 0.00 0.00 0.00 0.02 0.05 0.10 0.19 0.30 0.44 0.57 0.70 0.74 0.74 0.80 0.86 0.82 0.83 0.91 0.93 0.91 0.92 0.86 0.77 0.71 0.68 0.69 0.65 0.59 0.59 0.61 0.58 0.54 0.51 0.52 0.49 0.44 0.41 0.40 0.43 0.41", "LAK, whole hole": "0.00 0.00 0.00 0.00 0.01 0.03 0.08 0.18 0.33 0.54 0.75 0.75 0.64 0.62 0.70 0.84 0.81 0.72 0.76 0.79 0.73 0.70 0.67 0.57 0.53 0.51 0.51 0.52 0.49 0.46 0.46 0.45 0.42 0.41 0.40 0.40 0.37 0.35 0.33 0.33 0.35"}, "peaks_in_eV_(and_Mb)": {"r²SCAN, whole hole": "533.3 (0.83), 535.7 (0.89), 537.4 (0.85)", "r²SCAN, half a hole": "535.5 (0.86), 537.3 (0.94), 542.9 (0.61)", "LAK, whole hole": "533.2 (0.78), 535.7 (0.86), 537.4 (0.80)"}, "edge_eV": {"r²SCAN, whole hole": 531.84, "r²SCAN, half a hole": 531.8, "LAK, whole hole": 531.76}, "mean_energy_eV": {"r²SCAN, whole hole": 538.82, "r²SCAN, half a hole": 539.15, "LAK, whole hole": 538.79}}, "absorption_with_the_defect": {"cross-section_in_Mb_at_every_0.5_eV_from_528_eV": {"r²SCAN, whole hole": "0.00 0.00 0.00 0.00 0.00 0.01 0.07 0.19 0.31 0.43 0.72 0.99 0.89 0.72 0.74 0.97 1.03 0.79 0.68 0.70 0.67 0.63 0.61 0.55 0.50 0.45 0.41 0.43 0.46 0.46 0.47 0.50 0.45 0.37 0.34 0.34 0.36 0.39 0.38 0.36 0.36", "r²SCAN, half a hole": "0.00 0.00 0.00 0.00 0.01 0.06 0.13 0.23 0.30 0.40 0.58 0.81 0.94 0.89 0.95 1.12 1.03 0.86 0.86 0.87 0.82 0.80 0.77 0.71 0.62 0.55 0.54 0.55 0.53 0.55 0.62 0.61 0.52 0.45 0.41 0.41 0.44 0.44 0.41 0.41 0.41", "LAK, whole hole": "0.00 0.00 0.00 0.00 0.00 0.02 0.09 0.21 0.32 0.45 0.75 0.94 0.82 0.70 0.76 0.96 0.98 0.75 0.65 0.65 0.61 0.60 0.59 0.53 0.47 0.43 0.40 0.43 0.46 0.45 0.46 0.48 0.43 0.36 0.34 0.34 0.36 0.38 0.36 0.35 0.36"}, "peaks_in_eV_(and_Mb)": {"r²SCAN, whole hole": "533.6 (0.99), 535.8 (1.05), 543.5 (0.50)", "r²SCAN, half a hole": "534.0 (0.94), 535.6 (1.13), 543.2 (0.63), 546.1 (0.45)", "LAK, whole hole": "533.5 (0.94), 535.8 (1.01), 543.4 (0.48)"}, "edge_eV": {"r²SCAN, whole hole": 531.74, "r²SCAN, half a hole": 531.61, "LAK, whole hole": 531.66}, "mean_energy_eV": {"r²SCAN, whole hole": 538.62, "r²SCAN, half a hole": 538.83, "LAK, whole hole": 538.59}}, "change_from_the_perfect_film_eV": {"edge": {"r²SCAN, whole hole": -0.11, "r²SCAN, half a hole": -0.19, "LAK, whole hole": -0.1}, "mean energy": {"r²SCAN, whole hole": -0.2, "r²SCAN, half a hole": -0.32, "LAK, whole hole": -0.2}}, "run_times": ["r²SCAN ground state, with core levels and field gradients, in VASP, 2 runs (170 to 171 atoms): 623 to 674 s each on 16 vCPUs (AMD EPYC, Intel Xeon).", "r²SCAN single point with a core hole, and its absorption at that density, in VASP, 2 runs (170 to 171 atoms): 1,987 to 2,352 s each on 16 vCPUs (AMD EPYC).", "r²SCAN single point with half a core hole, and its absorption at that density, in VASP, 2 runs (170 to 171 atoms): 1,510 to 2,767 s each on 16 vCPUs (AMD EPYC, Intel Xeon).", "LAK single point with a core hole, and its absorption at that density, in VASP, 2 runs (170 to 171 atoms): 1,626 to 2,406 s each on 16 vCPUs (Intel Xeon).", "LAK ground state, with core levels and field gradients, in VASP, 2 runs (170 to 171 atoms): 622 to 811 s each on 16 vCPUs (AMD EPYC, Intel Xeon)."]}